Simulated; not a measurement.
{"formula": "ZnAl7", "space_group": "Fm-3m", "property": "plasma frequency and Fermi velocity", "method": {"name": "r²SCAN", "program": "The DFT code and BoltzTraP2 26.3.1", "known_error": "In our tests on 28 metals, its plasma frequencies missed the measured ones by 13% in the median and were mostly too high, most of all in the magnets Fe and FeSn, at 1.7 and 2.6 times the measured."}, "notes": ["BoltzTraP2 interpolated the bands from 2456 irreducible k-points. The sums over the Fermi surface are at 300 K, without spin–orbit coupling. The plasma frequency is Drude's, unscreened. All electrons are taken to have one mean free path λ, which isn't calculated. Correlations that make electrons heavier are left out."], "structure": {"cell": {"a": 7.958}, "sites": [["Zn", "4a", 0, 0, 0], ["Al", "4b", 0.5, 0.5, 0.5], ["Al", "24d", 0, 0.25, 0.25]], "relaxed_in": "r²SCAN", "starting_structure": "a calculated one from the Alexandria database"}, "values": {"plasma_frequency_eV": 10.09, "rms_fermi_velocity_1e5_m_per_s": 14.3, "resistivity_times_mean_free_path_1e-16_ohm_m2": 7.28}, "ground_state": {"method": "r²SCAN", "program": "dft", "energy_above_hull_meV_per_atom": 20, "magnetic_order": "none"}, "notes_on_the_results": {"notes": ["On their own k-mesh, these sums have 0.30 states per eV and atom at the Fermi level."]}, "run_times": {"this_property": ["r²SCAN single point with band energies, 3 runs (8 atoms, 7×7×7 k-mesh): from 4 s (bands at 29 k-points) to 8 s (bands at 145 k-points) on 4 vCPUs (AMD EPYC), summing to 17 s.", "r²SCAN single point with band energies, 9 runs (8 atoms, 7×7×7 k-mesh): from 5 s (bands at 320 k-points) to 8 s (bands at 1,228 k-points) on 16 vCPUs (AMD EPYC), summing to 58 s.", "BoltzTraP2, band interpolation and Boltzmann transport, 6 runs (8 atoms, 7 bands): from 12 s (29 irreducible k-points) to 85 s (2,456 irreducible k-points) on 4 vCPUs (AMD EPYC), summing to 2.7 min.", "Together these used 28 vCPU-minutes."]}}